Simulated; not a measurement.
{"formula": "CdTe", "space_group": "F-43m", "property": "the elastic constants, and the bulk, shear and Young's moduli, in a hybrid", "method": {"name": "small strains in a hybrid, starting from the crystal as relaxed in PBE0", "program": "dft", "run_in": "PBE0", "as_run": ["The DFT code strained the relaxed crystal in PBE0. Its stresses are corrected for a coarse k-mesh by runs of r²SCAN."], "in_general": "The crystal is strained slightly along each independent direction, in the hybrid that relaxed it and its own magnetic order. Each cell's atoms are relaxed on a coarse k-mesh, and r²SCAN's change of stress on a fine one corrects for that, except in a magnetic or correlated insulator, or where a strain nearly closes r²SCAN's gap. The moduli are Hill's means at 0 K. The DFT code relaxes the crystal and each strained cell's atoms, and gives the stresses. Our own scripts combine them and fit the constants."}, "notes": ["The DFT code strained the relaxed crystal in PBE0. Its stresses are corrected for a coarse k-mesh by runs of r²SCAN."], "structure": {"cell": {"a": 6.566}, "sites": [["Cd", "4a", 0, 0, 0], ["Te", "4c", 0.25, 0.25, 0.25]], "relaxed_in": "PBE0", "starting_structure": "a measured one from the Crystallography Open Database"}, "values": {"bulk_modulus_in_GPa": 39, "shear_modulus_in_GPa": 15, "Young's_modulus_in_GPa": 41}, "notes_on_the_results": {"notes": ["Elastic constants in GPa (atoms relaxed under strains of about 1%): C₁₁ = 51.8, C₁₂ = 33.2, C₄₄ = 21.3.", "A polycrystal, by Hill's mean: bulk modulus 39.4 GPa, shear modulus 15.3 GPa, Young's modulus 40.6 GPa, Poisson's ratio 0.33.", "Held at the hybrid's lattice and not its own, and with its atoms relaxed, r²SCAN gives a bulk modulus of 39.6 GPa and a shear modulus of 14.1 GPa."]}, "run_times": {"this_calculation": ["r²SCAN relaxation in a fixed cell for the elastic constants, 3 runs (2 atoms, 7×7×7 k-mesh): from 5 s (1 step) to 15 s (3 steps) on 4 vCPUs (AMD EPYC), summing to 35 s.", "PBE0 relaxation in a fixed cell for the elastic constants, 2 runs (2 atoms, 4×4×4 k-mesh, 2 steps): 25 to 29 s each on 16 vCPUs.", "r²SCAN single point for the elastic constants, 4 runs (2 atoms): from 2 s (4×4×4 k-mesh) to 7 s (7×7×7 k-mesh) on 4 vCPUs, summing to 19 s.", "Together these used 18 vCPU-minutes."]}}